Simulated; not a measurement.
{"formula": "EuBiO2(NO3)", "space_group": "Cm", "property": "Mössbauer parameters", "of": {"nucleus": "151Eu"}, "method": {"name": "r²SCAN", "program": "dft", "known_error": "In our tests its isomer shifts missed 26 measured ones by 1.3 mm/s on average, of a range of 14."}, "notes": ["The parameters are for atoms at rest. Velocities are for the γ ray of 21.54 keV. The coupling is eQVzz, for the ground level's tabulated quadrupole moment Q of +903 mb (Stone, IAEA, INDC(NDS)-0833, 2021).", "The isomer shift is against EuF₃, from the density at the nucleus by a straight line that is fitted to the measured shifts of 26 sites. It spreads the shifts of Eu(II) about half as widely again as they are measured. For Eu(III) it has held only in oxides and a fluoride. Beside Cl and Br, r²SCAN left that ion partly divalent, and its shift 4 mm/s too low. We haven't compared this nucleus's calculated couplings with measured ones.", "Spin–orbit coupling is left out, which can move the gradients at and beside Eu and Bi. In our tests it moved some heavy elements' by next to nothing, and Bi's in Bi₂Se₃ by over half.", "The gradients are those of the magnetic state, whose order, uneven filling of the orbitals or slight distortion can give a site a gradient or an asymmetry that the structure's symmetry forbids.", "In a metal, Eu that is really trivalent or of intermediate valence can come out too nearly divalent, with a shift that is several mm/s too low.", "The remaining notes are on the crystal's structure and ground state.", "r²SCAN can make the volume of a compound of divalent Eu 5% too small.", "r²SCAN can choose the wrong magnetic order in a metal."], "caution": "The crystal's structure or ground state is in some doubt; see the notes after the results.", "values": {"sites": {"Eu": {"isomer_shift_mm_per_s": -8.8, "quadrupole_coupling_mm_per_s": null}}}, "structure": {"cell": {"a": 5.626, "b": 14.029, "c": 5.694, "beta": 90.39}, "sites": [["Eu", "4b", 0, 0.1544, 0], ["Bi", "4b", 0.0016, 0.3242, 0.4961], ["N", "2a", 0.485, 0, 0.0237], ["N", "2a", 0.9837, 0, 0.5203], ["O", "2a", 0.0587, 0, 0.7332], ["O", "2a", 0.2861, 0, 0.1293], ["O", "4b", 0.084, 0.421, 0.9756], ["O", "4b", 0.2494, 0.2478, 0.7329], ["O", "4b", 0.2482, 0.2481, 0.2597], ["O", "4b", 0.4456, 0.4214, 0.4191]], "relaxed_in": "r²SCAN", "starting_structure": "a guess, made by putting other elements into another crystal's structure, and relaxing or resizing it with learned potentials"}, "ground_state": {"method": "r²SCAN", "program": "dft", "energy_above_hull_meV_per_atom": 34, "magnetic_order": "ferromagnetic", "kind_of_order_is_decided_in_this_method": false}, "notes_on_the_results": {"notes": ["At Eu the calculation gives a quadrupole coupling eQVzz of −5.46 mm/s, from Vzz = −4.34 at 35° to its shortest bond (to O) and η = 0.49, with Vzz in 10²¹ V/m².", "No quadrupole coupling is given as a value, since the f shell isn't half full, and this calculation can't be relied on for which of its orbitals are filled.", "No hyperfine field is given, since in our tests at Eu and Gd its contact part was 3 to 8 times the whole measured field.", "The remaining notes are on the crystal's structure and ground state.", "The magnetic order is undecided, since the lowest states are too close to rank with confidence.", "r²SCAN puts europium's filled 4f states too high, which often closes a gap, and then makes its magnetic order unreliable. In that functional the crystal's electrons nearly fill whole bands, so the real one may well be a semiconductor."]}, "run_times": {"this_property": ["r²SCAN single point with electric field gradients, 2 runs (16 atoms, spin-polarised): 4.2 min (420 k-points) and 7.1 min (864 k-points) on 16 vCPUs (Intel Xeon)."]}}